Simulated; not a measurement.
{"material": "amorphous SiO₂/largely crystalline HfO₂ with an oxide layer of 75% Ti and 25% In", "family": "dipole layers between amorphous silica and largely crystalline hafnia", "design": {"dopant": "In", "codopant": "Ti", "share": 75}, "added_cations_1e14_per_cm2": {"In": 1.81, "Ti": 5.44}, "method": "Learned potentials made this structure. NEP89 quenched the two films, and PET-MAD relaxed them, and then, with every mass set to 25 u, melted the middle of the stack at 5000 K, held it at 3200 K for 4.5 ps, cooled it to 1400 K in 9 ps and then to 100 K, and relaxed it. r²SCAN in our DFT code at 500 eV (PAW, Γ point, dipole correction) then relaxed it for up to 12 steps, towards 0.12 eV/Å. Atoms tagged 0 stayed where the potentials put them, and those tagged 2 moved as one body. The undoped stacks' and crystalline oxides' values were calculated beforehand in our DFT code, with the same PAW files. A threshold shift is the vacuum step of a blank, which is the same stack with a layer of HfO₂, less this stack's.", "check_against_measurements": {"summary": "This method missed its check against measured shifts twice. At first, against the stack with no layer, only three of La, Al, Y, Mg and Sc had the right sign, where four were asked. The blank was brought in after that, and Ti, Ta, Sr and three lanthanides were tried, the last with Y standing in for them in the melt. Differences between layers were then 0.32 V off (root mean square), where 0.25 was allowed and predicting no change gives 0.44. Against the blank, ten of the 11 shifts were too negative, and two of the three measured as positive weren't reproduced. The most negative shift was about twice the largest reported for it, and for the four new elements with negative measured shifts, differences were no better than predicting none. So the check supports a large change's direction, and not its size. Most measured doses are unknown, and two values are inferred from abstracts. The other elements, and the gap, thickness and energy, are unchecked.", "properties": {"threshold shift": {"bar": "missed, with differences between layers 0.32 V off, where 0.25 was allowed and predicting no change gives 0.44, and two of three measured positive shifts not reproduced", "least_change_taken_as_resolved": "0.75 V"}}}, "limits": "There is no silicon channel, gate metal or fixed charge, and the layer was put at the interface by hand. The potentials have no explicit long-range electrostatics. PET-MAD's energies favour large dipoles more than r²SCAN's do, so it probably exaggerates differences between layers. The slab's free faces can set its gap. The melt's height is fixed by an assumed volume for each oxide, which the added thickness mostly repeats.", "zero_of_the_shifts": "The blank only adds HfO₂ to HfO₂, which should shift nothing, yet its vacuum step lies 0.26 ± 0.05 V from that of the stack with no layer, for an unknown cause. So the zero of these shifts is unsure by about that much, and those from the blank were mostly more negative than the measured ones. This layer's mean shift is negative from the blank and positive from the stack with no layer, so the calculation doesn't show which way it moves a threshold.", "cells": 127, "threshold_shift_V": {"mean": -0.133, "standard_error": 0.06}, "added_thickness_angstrom": {"mean": 2.465, "standard_error": 0.022}, "slab_gap_r2SCAN_plus_HSE06_opening_eV": {"mean": 4.283, "standard_error": 0.034}, "energy_per_cation_from_crystalline_oxide_eV": {"mean": 0.23, "standard_error": 0.03}, "single_cells_shifts_V": [-1.1, 0.61, 0.16, -0.78, -1.18, 0.89, -0.89, -0.79, -0.14, -0.91, -0.54, 0.54, 0.11, -2.27, 0.16, 0.54, -0.5, -0.81, -1.13, 1.74, -1.0, 0.25, 0.12, -0.26, 0.09, -0.06, -0.55, -0.78, -0.31, -0.23, 0.02, 0.04, -0.31, 0.08, 0.3, 0.02, 0.8, 0.1, -0.77, -0.98, -0.29, 1.15, 0.0, -1.8, -0.16, 0.54, -0.06, -0.22, 0.74, -0.16, 0.41, -0.68, -0.3, 0.56, 0.31, -0.08, -1.34, -0.55, -1.23, 0.78, -0.8, -0.51, -0.26, -0.13, 0.11, -1.1, 0.74, 0.07, -0.31, 0.37, -2.28, 0.8, 0.23, -0.42, 0.33, 0.24, -0.7, 0.52, -0.61, -0.41, 0.43, 0.07, -0.02, -0.28, 0.45, -0.54, 0.66, -1.05, 0.91, -0.14, 0.12, -0.47, 0.27, -0.2, 0.14, -0.84, 1.18, 0.42, -0.43, -0.64, -0.42, -0.09, -0.08, 0.39, 0.14, 0.27, 0.12, 0.72, 0.26, 0.7, -0.52, 0.17, 1.04, 0.6, 0.15, -0.61, -1.43, -0.18, -0.01, 0.42, 0.03, 0.73, -1.04, -0.77, 0.11, -0.45, -0.97], "report": "Means over 127 cells, each ± its standard error. Learned potentials melted, quenched and relaxed them, and r²SCAN relaxed their middles further.\nLeft out: 1 because the gap was under 0.2 eV.\nThreshold shift from the blank: −0.13 ± 0.06 V. Single cells scatter by 0.68 V, with quartiles of −0.55, −0.06 and +0.28 V.\nThat is a dipole of −0.05 ± 0.02 D for each added cation, counted positive where the hafnia's side is positive.\nFrom the stack with no layer, the shift would be +0.13 ± 0.07 V. The check against measurements didn't settle which zero is better. The two zeros give opposite signs here.\nFormal ionic charges on the same atoms, with no electronic screening, would give −0.76 ± 0.31 V from the blank.\nIn 4 of the cells, HSE06 at fixed atoms moves the shift by −0.02 ± 0.04 V. That isn't included.\nNo measured shift was compared for In.\nMeasured with Ti alone, in other stacks: about +0.25 V for 1 nm of its oxide (Maeng et al., Applied Physics Letters 96, 082905, 2010).\nIn: effective coordination number 4.6, with In–O bonds of 2.12 Å. Of its oxygens, 35% also bind Si and 54% Hf. Its depths have a standard deviation of 2.0 Å.\nTi: effective coordination number 4.3, with Ti–O bonds of 1.87 Å. Of its oxygens, 32% also bind Si and 56% Hf. Its depths have a standard deviation of 1.8 Å.\nAgainst the stack with no layer, Si–O–Si bridges change by −2.0 ± 0.2 a cell, and oxygens on just one Si by +4.1 ± 0.4. Against the blank, whose HfO₂ itself opens about two bridges, they change by +0.0 ± 0.2 and −0.0 ± 0.4.\nThickness added to the stack with no layer: +2.46 ± 0.02 Å. The melt was held 2.39 Å taller, by an assumed 33.0 Å³ for each added cation with its oxygen, so this thickness mostly repeats an input.\nGap of the whole slab: 4.28 ± 0.03 eV, against 5.09 in the blank. It is r²SCAN's mean of 3.06 eV, plus the 1.22 eV that HSE06 adds in 4 of the cells.\nIn r²SCAN the highest filled state lies 95% on O, with 41% in the two unmelted outer layers. In r²SCAN the lowest empty state lies 68% on Ti, 23% on O, with 1% in the two unmelted outer layers. A state's shares are as our DFT code divides it among the atoms, and another division would give other shares.\nEnergy to take in a cation from In₂O₃ (space group 206, relaxed in r²SCAN in VASP) and TiO₂ (space group 136, relaxed in r²SCAN in VASP): +0.23 ± 0.03 eV. It includes what the fast quench leaves in the glass.\nr²SCAN's root mean square force on the melted atoms was 0.16 eV/Å before it relaxed them. The largest force left in a cell has a median of 0.10 eV/Å, and is at most 1.48.", "run_times": ["melt and quench of 2 cells with the learned potential PET-MAD, 64 runs (167 atoms): 2,274 to 6,223 s each on 4 vCPUs (AMD EPYC, Intel Xeon).", "r²SCAN relaxation in our DFT code, 128 runs (167 atoms): 106 to 886 s each on 16 vCPUs (AMD EPYC, Intel Xeon).", "HSE06 single point in our DFT code, 4 runs (167 atoms): 436 to 831 s each on 16 vCPUs (AMD EPYC, Intel Xeon)."]}